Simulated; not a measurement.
{"formula": "Sr2EuCu2RuO8", "space_group": "P4/mmm", "property": "orbital make-up of the electronic states", "method": {"name": "r²SCAN+U (U = 3 eV on Cu), with Löwdin's projections of the states", "program": "our DFT code", "known_error": "In our tests on eleven compounds of Cr to Ni, VASP's U, which acts on other orbitals than our DFT code's, gave the d states 1 to 9 points more of the valence edge, in one made the lowest empty state another band's, and moved the d states' centre up by up to 0.4 eV and the anion's p down by up to 0.6 in the five where those were compared, while another choice of orbitals often changes a share by 10 to 60% of itself."}, "notes": ["Our DFT code projects the states on free atoms' orbitals, made orthogonal by Löwdin's method, and our own script averages over energy, so counts and shares are approximate.", "A shell's centre is the mean energy of the middle 80% of its filled states, over all its element's atoms, and its marks are the means around their 10% and 90% points. Its count includes its share of the bonds, so a formally empty shell has one too.", "What a shell has below the lowest energy that is counted, as in the 2s bands of N, O and F, is left out, so its count can be short.", "Energies are from the valence-band top, and states are counted down to −12 eV. A shell may have gaps between its marks, so its centre is a mean and needn't be a level. Weight in a distant band can pull a mark far out, and the centre too.", "The U lowers the filled states of the shell that it acts on and raises the empty ones, so these figures depend on its size.", "The shares of the highest filled and the lowest empty state are means over any states that are degenerate with them. Those within 0.3 eV can differ, since a flatter band nearby can outweigh that state.", "The rest of the states lies in shells that aren't named, such as most elements' outer s, or in no orbital, as between the atoms. Most metals' empty p shells aren't projected on, so their neighbours' counts and shares take in part of that weight.", "The empty d shell of Sr is projected on for the shares, and not for the counts.", "The d shells of Sr and Eu are wide enough to take in part of the neighbours' states, so their weight in the filled states can be too high.", "These states are calculated without spin–orbit coupling, which would split Eu 4f.", "The remaining notes are on the crystal's structure and ground state.", "r²SCAN puts Eu's filled 4f levels too high, which narrows the gap of a compound of divalent Eu or closes it, and its volume can be 5% too small. It also binds trivalent Eu too weakly, by about 0.6 eV for each Eu atom beyond its usual error, in our test against measurement.", "Beside the open 4f shell of trivalent Ce, Eu or Yb, the gap in r²SCAN+U usually opens at the 4f levels, and was 4 to 8 times too narrow in our tests on five oxides.", "r²SCAN+U can choose the wrong magnetic order, or give one to a crystal that really has none.", "Where Cu is beyond divalent, the gap and the moments can be false: r²SCAN with a U gave both to LaCuO₃, whose films are paramagnetic metals (Wang et al., arXiv:2504.07369, 2025)."], "caution": "The crystal's structure or ground state is in some doubt; see the notes after the results.", "structure": {"cell": {"a": 3.855, "c": 11.549}, "sites": [["Sr", "2g", 0, 0, 0.3067], ["Eu", "1a", 0, 0, 0], ["Cu", "2h", 0.5, 0.5, 0.1425], ["Ru", "1d", 0.5, 0.5, 0.5], ["O", "2e", 0, 0.5, 0.5], ["O", "2h", 0.5, 0.5, 0.3329], ["O", "4i", 0, 0.5, 0.1294]], "relaxed_in": "r²SCAN+U (U = 3 eV on Cu)", "starting_structure": "a calculated one from the Open Quantum Materials Database"}, "values": {"filled_shells": {"Eu 5d": {"electrons_per_atom": 1.2, "centre_eV": -3.39, "lower_mark_eV": -5.7, "upper_mark_eV": -1.6}, "Eu 4f": {"electrons_per_atom": 6.3, "centre_eV": -1.11, "lower_mark_eV": -1.8, "upper_mark_eV": -0.4}, "Cu 3d": {"electrons_per_atom": 9.2, "centre_eV": -3.75, "lower_mark_eV": -5.6, "upper_mark_eV": -1.4}, "Ru 4d": {"electrons_per_atom": 5.6, "centre_eV": -4.82, "lower_mark_eV": -7.3, "upper_mark_eV": -0.7}, "O 2p": {"electrons_per_atom": 5.1, "centre_eV": -3.0, "lower_mark_eV": -6.0, "upper_mark_eV": -0.9}}, "shares_within_0.3_eV_of_the_valence_band_top_percent": {"O 2p": 55, "Eu 4f": 22, "Cu 3d": 15, "Ru 4d": 4, "Sr 4d": 1, "the rest": 4}, "shares_within_0.3_eV_of_the_conduction_band_bottom_percent": {"Eu 4f": 77, "O 2p": 16, "Ru 4d": 3, "Cu 3d": 1, "Sr 4d": 1, "the rest": 3}, "shares_of_the_highest_filled_state_percent": {"O 2p": 66, "Cu 3d": 18, "Eu 4f": 12, "the rest": 3}, "shares_of_the_lowest_empty_state_percent": {"Ru 4d": 79, "Sr 4d": 1, "the rest": 20}}, "ground_state": {"method": "r²SCAN+U", "program": "our DFT code", "energy_above_hull_meV_per_atom": 12, "magnetic_order": "antiferromagnetic"}, "notes_on_the_results": {"notes": ["The remaining notes are on the crystal's structure and ground state.", "Its Eu has a moment of about 6 μB, which marks it as trivalent, or nearly so. The real trivalent ion has no moment in its ground state, since its orbital moment, which is left out here, cancels its spin. r²SCAN+U also puts its one empty majority-spin 4f level at or just above the Fermi level, which closes any real gap or makes it far too narrow.", "The electrons with a U may settle in several states, and this is the lowest that a search found in this cell.", "The ground state leaves out spin–orbit coupling, which is strong on Ru, and can change or remove the moments, and with them the order and any gap."]}, "run_times": {"this_property": ["Our DFT code, r²SCAN+U single point with density of states, 2 runs (28 atoms, 6×6×6 k-mesh, 11×11×11 k-mesh for the density of states, spin-polarised): 2.6 to 2.9 min each on 16 vCPUs (AMD EPYC).", "Of these, the runs added for the analysis of the shells (methods run: r²SCAN+U) used 42 vCPU-minutes.", "Of these, the runs added for the analysis of the band edges (methods run: r²SCAN+U) used 47 vCPU-minutes.", "A calculation may also rest on runs that weren't added for it."]}}